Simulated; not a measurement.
{"formula": "SrNi2Zn2", "space_group": "I4/mmm", "property": "plasma frequency and Fermi velocity", "method": {"name": "r²SCAN", "program": "The DFT code and BoltzTraP2 26.3.1", "known_error": "In our tests on 28 metals, its plasma frequencies missed the measured ones by 13% in the median and were mostly too high, most of all in the magnets Fe and FeSn, at 1.7 and 2.6 times the measured."}, "notes": ["BoltzTraP2 interpolated the bands from 1391 irreducible k-points. The sums over the Fermi surface are at 300 K, without spin–orbit coupling. The plasma frequency is Drude's, unscreened. All electrons are taken to have one mean free path λ, which isn't calculated. Correlations that make electrons heavier are left out."], "structure": {"cell": {"a": 4.145, "c": 10.1}, "sites": [["Sr", "2a", 0, 0, 0], ["Ni", "4e", 0, 0, 0.3827], ["Zn", "4d", 0, 0.5, 0.25]], "relaxed_in": "r²SCAN", "starting_structure": "a calculated one from the Open Quantum Materials Database"}, "values": {"plasma_frequency_eV": 4.17, "rms_fermi_velocity_1e5_m_per_s": 4.85, "resistivity_times_mean_free_path_1e-16_ohm_m2": 15.2, "lowest_plasma_frequency_eV": 3.61, "highest_plasma_frequency_eV": 4.43, "resistivity_times_mean_free_path_along_best_axis_1e-16_ohm_m2": 14.2, "resistivity_times_mean_free_path_along_worst_axis_1e-16_ohm_m2": 18.0}, "ground_state": {"method": "r²SCAN", "program": "dft", "energy_above_hull_meV_per_atom": 105, "magnetic_order": "none"}, "notes_on_the_results": {"notes": ["The plasma frequency is 4.43 eV in the ab plane and 3.61 along c, with a root mean square of 4.17. On their own k-mesh, these sums have 0.49 states per eV and atom at the Fermi level.", "The resistivity times λ is 14.2 × 10⁻¹⁶ Ω m² in the ab plane and 18.0 along c, with a harmonic mean of 15.2."]}, "run_times": {"this_property": ["r²SCAN single point with band energies, 5 runs (5 atoms, 512 k-points): from 10 s (bands at 210 k-points) to 25 s (bands at 320 k-points) on 4 vCPUs, summing to 78 s.", "r²SCAN single point with band energies, 2 runs (5 atoms, 512 k-points): 9 s (bands at 525 k-points) and 15 s (bands at 1,391 k-points) on 16 vCPUs (Intel Xeon).", "BoltzTraP2, band interpolation and Boltzmann transport, 4 runs (5 atoms): from 6 s (6 bands, 210 irreducible k-points) to 16 s (6 bands, 1,391 irreducible k-points) on 4 vCPUs (Intel Xeon), summing to 37 s.", "Together these used 14 vCPU-minutes."]}}